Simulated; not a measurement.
{"formula": "SrCa2WO6", "space_group": "R3", "property": "orbital make-up of the electronic states", "method": {"name": "r²SCAN, with Löwdin's projections of the states", "program": "our DFT code", "known_error": "In our tests on 61 crystals, our DFT code and VASP agreed within 0.05 eV on a centre and 1 point on a share nine times in ten, but another choice of orbitals often changes a share by 10 to 60% of itself, and typically moves a centre by 0.1 eV, or by 0.3 for an early metal's d and 0.7 for a metal's p."}, "notes": ["Our DFT code projects the states on free atoms' orbitals, made orthogonal by Löwdin's method, and our own script averages over energy, so counts and shares are approximate.", "A shell's centre is the mean energy of the middle 80% of its filled states, over all its element's atoms, and its marks are the means around their 10% and 90% points. Its count includes its share of the bonds, so a formally empty shell has one too.", "What a shell has below the lowest energy that is counted, as in the 2s bands of N, O and F, is left out, so its count can be short.", "Energies are from the valence-band top, and states are counted down to −12 eV. A shell may have gaps between its marks, so its centre is a mean and needn't be a level. Weight in a distant band can pull a mark far out, and the centre too.", "The shares of the highest filled and the lowest empty state are means over any states that are degenerate with them. Those within 0.3 eV can differ, since a flatter band nearby can outweigh that state.", "The rest of the states lies in shells that aren't named, such as most elements' outer s, or in no orbital, as between the atoms. Most metals' empty p shells aren't projected on, so their neighbours' counts and shares take in part of that weight.", "The empty d shells of Sr and Ca are projected on for the shares, and not for the counts.", "The d shells of Sr and Ca are wide enough to take in part of the neighbours' states, so their weight in the filled states can be too high.", "These states are calculated without spin–orbit coupling, which would split W 5d.", "The remaining notes are on the crystal's structure and ground state.", "In a wide-gap oxide of Ti, V, Nb, Ta, Mo or W, the gap in r²SCAN is typically 0 to 15% below the measured edge of absorption, by our tests.", "With spin–orbit coupling a gap in r²SCAN is usually too narrow, so it needn't be nearer the real one than the gap without."], "values": {"filled_shells": {"W 5d": {"electrons_per_atom": 3.0, "centre_eV": -3.83, "lower_mark_eV": -4.2, "upper_mark_eV": -3.4}, "O 2p": {"electrons_per_atom": 5.1, "centre_eV": -1.75, "lower_mark_eV": -3.9, "upper_mark_eV": -0.2}}, "shares_within_0.3_eV_of_the_valence_band_top_percent": {"O 2p": 93, "Ca 3d": 3, "Sr 4d": 1, "the rest": 2}, "shares_within_0.3_eV_of_the_conduction_band_bottom_percent": {"W 5d": 62, "O 2p": 25, "Ca 3d": 5, "Sr 4d": 4, "the rest": 5}, "shares_of_the_highest_filled_state_percent": {"O 2p": 97, "the rest": 3}, "shares_of_the_lowest_empty_state_percent": {"W 5d": 59, "O 2p": 23, "Sr 4d": 7, "Ca 3d": 5, "the rest": 5}}, "structure": {"cell": {"a": 5.742, "c": 14.937}, "sites": [["Sr", "3a", 0, 0, 0], ["Ca", "3a", 0, 0, 0.2203], ["Ca", "3a", 0, 0, 0.7256], ["W", "3a", 0, 0, 0.5159], ["O", "9b", 0.0668, 0.3649, 0.1183], ["O", "9b", 0.0734, 0.6706, 0.2679]], "relaxed_in": "r²SCAN", "starting_structure": "a calculated one from the Alexandria database"}, "ground_state": {"method": "r²SCAN", "program": "our DFT code", "energy_above_hull_meV_per_atom": 81, "magnetic_order": "none"}, "run_times": {"this_property": ["Our DFT code, r²SCAN single point with density of states, 2 runs (10 atoms, 6×6×6 k-mesh, 12×12×12 k-mesh for the density of states): 26 s each on 16 vCPUs (AMD EPYC).", "Of these, the runs added for the analysis of the shells (methods run: r²SCAN) used 6.9 vCPU-minutes.", "Of these, the runs added for the analysis of the band edges (methods run: r²SCAN) used 6.9 vCPU-minutes.", "A calculation may also rest on runs that weren't added for it."]}}